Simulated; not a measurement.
{"formula": "V12Rh3Si", "space_group": "Pmmm", "property": "optical response and colour of a metal", "method": {"name": "r²SCAN", "program": "dft", "known_error": "In our tests on 21 metals, its reflectance near 633 nm missed the measured one by 4 percentage points in the median, but by 19 to 28 in copper, TiN and AuAl₂, and in an earlier test by 38 in VN."}, "notes": ["The spectrum is that of independent particles, without local fields or spin–orbit coupling. The free electrons' damping isn't calculated, but taken as 0.1 eV. The transitions between bands are smeared by 0.1 eV, and their lifetimes, which would smooth peaks and dips, are left out.", "A reflectance is a flat surface's at normal incidence, and the colour is that of its mirror reflection in daylight. They and ε are means over polarisations. The film is free-standing and has that mean ε, and the sunlight is AM1.5G. The sphere is far smaller than the wavelength, and a value for a range is a mean over photon energy.", "The lowest plasmon is taken as the first energy at which ε₁ rises through zero with an ε₂ under 2, or under 5 if that zero is sharp. The strongest peak of energy loss can lie far higher. Over 8 eV ε₁ often grazes zero, so the plasmon can be many eV wide, and another zero could have counted. Its energy hasn't been tested against measurement."], "structure": {"cell": {"a": 4.717, "b": 4.732, "c": 9.475}, "sites": [["V", "2i", 0.2509, 0, 0], ["V", "2j", 0.252, 0, 0.5], ["V", "2r", 0, 0.5, 0.1212], ["V", "2r", 0, 0.5, 0.3719], ["V", "4v", 0.5, 0.2503, 0.2553], ["Rh", "1f", 0.5, 0.5, 0], ["Rh", "2q", 0, 0, 0.2475], ["Si", "1h", 0.5, 0.5, 0.5]], "relaxed_in": "r²SCAN", "starting_structure": "a guess, made by putting other elements into another crystal's structure, and relaxing or resizing it with learned potentials"}, "values": {"unscreened_plasma_energy_of_free_electrons_eV": 2.51, "least_unscreened_plasma_energy_over_polarisations_eV": 1.67, "polarisation_of_plasmon_and_onset": "along b", "lowest_plasmon_eV": 16.67, "interband_onset_eV": null, "reflectance_percent": {"450 nm": 62, "550 nm": 68, "633 nm": 68, "650 nm": 68}, "permittivity_at_633_nm": {"ε1": -8.6, "ε2": 41}, "interband_ε2": {"0.5 eV": 114, "0.75 eV": 93, "1 eV": 74, "1.25 eV": 58, "1.5 eV": 50, "2 eV": 40, "3 eV": 18, "5 eV": 10}, "plasmonic_quality_−ε1/ε2_at_633_nm": 0.21, "colour_CIELAB": {"L*": 86, "a*": -2, "b*": 5, "C*": 5}, "sunlight_absorbed_by_an_opaque_piece_percent": 32, "daylight_through_a_10_nm_film_percent": 11, "width_of_hyperbolic_range_eV": 0.0, "absorption_of_a_small_sphere_in_water_um2_per_um3": {"400 to 700 nm": 10, "700 to 1350 nm": 2.7}, "mean_interband_ε2_from_800_to_2500_nm": 74}, "ground_state": {"method": "r²SCAN", "program": "dft", "energy_above_hull_meV_per_atom": 2, "magnetic_order": "none"}, "notes_on_the_results": {"notes": ["The free electrons' plasma energy is 2.51 eV (2.7 along a, 2.9 along b and 1.7 along c). The plasmon is given for light polarised along b, where the crystal conducts best. That polarisation's ε₁ first rises through zero at 0.41 eV, but with an ε₂ of 125 that is too damped to count as a plasmon. The lowest zero that is sharp, or has little loss, is the plasmon at 16.67 eV.", "For light polarised along b, the ε₂ of the transitions between bands is already over 1 at 0.3 eV, the lowest energy that is looked at, so no onset is given. A clear window, in which it stays under 1 just above the plasmon, is looked for only where the plasmon lies under 5 eV.", "The absorption of a small sphere of it in water has no strong, clear peak between 0.5 and 5 eV, but rises to 48 μm² per μm³ by 5 eV. The sphere's plasmon needs ε₁ near −3.5 and a small ε₂.", "From 0.92 eV to 1.71 eV, ε₁ is negative for one polarisation and positive for another, and that is the widest of several such stretches. But to count as hyperbolic it has to be larger in size than ε₂ in both, and no such range is 0.05 eV wide. Within that stretch it comes nearest at 1.16 eV, where ε is 7.4 + 62i along a, −5.2 + 66i along b and −3.8 + 62i along c."]}, "run_times": {"this_property": ["r²SCAN single point with independent-particle optics (16 atoms, 294 k-points, 147-point k-mesh for the optics, 249 bands, k·p interpolation between the k-points): 4.2 min on 4 vCPUs (AMD EPYC)."]}}